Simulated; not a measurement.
{"formula": "LiLaZn2Ge2", "space_group": "P-3m1", "property": "relaxed structure and formation energy", "method": {"name": "r²SCAN", "program": "dft", "known_error": "On alloys and other crystals with few anions or none in our tests, it missed measured formation enthalpies by 0.05 eV per atom and volumes by 1.5% on average. Its competing phases and elements may have used any of our builds. Put on one zero, their energies agreed within 0.13 meV per atom in nine of ten, but about one magnetic run in fifty ended in another state."}, "notes": ["A learned potential took the relaxation's first steps, and DFT finished it. No distortion of lower symmetry was looked for, except any that an order of spins or orbitals brings, so the crystal may be unstable against one.", "The hull is built from a list of measured and predicted phases of these elements, in the same method. Most of those were relaxed by a learned potential and then loosely by DFT, which in a few left the potential's cell as it was.", "The states at the Fermi level are averaged over about 0.1 eV.", "Our list of phases has no other structure of this formula, so none was compared."], "values": {"formation_energy_eV_per_atom": -0.597, "energy_above_hull_meV_per_atom": 0, "cohesive_energy_eV_per_atom": 3.3, "band_gap_eV": 0.0, "states_at_fermi_level_per_eV_per_atom": 0.1, "unenhanced_sommerfeld_coefficient_mJ_per_K2_per_mol_of_atoms": 0.24, "density_g_per_cm3": 6.14, "volume_Å3_per_atom": 19.02, "magnetic_order": "none", "dimensions_of_bonding": 3, "is_polar": false, "nearest_neighbours_Å": {"Zn–Ge": 2.52, "Li–Zn": 2.73, "La–Ge": 3.13}, "neighbours": {"Li": "6 Zn at 2.73 Å and 6 Ge at 2.99 Å", "La": "6 Ge at 3.13 Å and 6 Zn at 3.47 Å", "Zn": "4 Ge (3 at 2.52 and 1 at 2.84 Å), 3 Li at 2.73 Å, 3 Zn at 3.40 Å and 3 La at 3.47 Å", "Ge": "4 Zn (3 at 2.52 and 1 at 2.84 Å), 3 Li at 2.99 Å and 3 La at 3.13 Å"}, "shortest_distances_of_other_pairs_Å": {"Li–La": 3.59}, "lowest_mixture_of_other_formulas": [{"formula": "LiLaZnGe2", "space_group": "I-4m2", "share_of_atoms": 0.5, "formation_energy_eV_per_atom": -0.656, "structure_is_from": "Alexandria"}, {"formula": "La2Zn6Ge3", "space_group": "P-62m", "share_of_atoms": 0.367, "formation_energy_eV_per_atom": -0.513, "structure_is_from": "the Materials Project"}, {"formula": "Li2ZnGe", "space_group": "P-3m1", "share_of_atoms": 0.133, "formation_energy_eV_per_atom": -0.386, "structure_is_from": "the Materials Project"}], "energy_above_that_mixture_meV_per_atom": -29}, "structure": {"cell": {"a": 4.282, "c": 7.187}, "sites": [["Li", "1a", 0, 0, 0], ["La", "1b", 0, 0, 0.5], ["Zn", "2d", "1/3", "2/3", 0.1622], ["Ge", "2d", "1/3", "2/3", 0.7666]], "relaxed_in": "r²SCAN", "before_relaxation": {"source": "a guess, made by putting other elements into another crystal's structure, and relaxing or resizing it with learned potentials", "space_group": "P-3m1", "cell": {"a": 4.293, "c": 7.149}, "sites": [["Li", "1a", 0, 0, 0], ["La", "1b", 0, 0, 0.5], ["Zn", "2d", "1/3", "2/3", 0.1593], ["Ge", "2d", "1/3", "2/3", 0.7662]]}}, "notes_on_the_results": {"notes": ["The formation energy is relative to bcc Li, double hcp La, hcp Zn and diamond Ge.", "The relaxed crystal is itself among the listed phases, one built by analogy with a form of LiLaMg₂Ge₂.", "No lower state came from starting with parallel spins.", "It has no gap, as the valence and conduction bands overlap, by at least 0.56 eV."]}, "run_times": {"relaxation_and_ground_state": ["The learned potential PET-MAD, first guess at the structure, which DFT may not use (6 atoms): 18 s on 4 vCPUs (Intel Xeon).", "r²SCAN single point, 5 runs (6 atoms): from 5 s (320 k-points, light settings) to 15 s (320 k-points, spin-polarised, light settings) on 4 vCPUs (Intel Xeon), summing to 43 s.", "r²SCAN relaxation (6 atoms, 450 k-points, 6 steps): 13 s on 4 vCPUs (Intel Xeon).", "r²SCAN single point with band energies, 3 runs (6 atoms, 450 k-points): from 9 s (bands at 15 k-points) to 18 s (bands at 47 k-points) on 4 vCPUs (Intel Xeon), summing to 41 s.", "r²SCAN single point with band energies (6 atoms, 450 k-points, bands at 777 k-points): 14 s on 16 vCPUs (Intel Xeon).", "Together these used 11 vCPU-minutes."]}}